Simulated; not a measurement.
{"material": "amorphous Si₉₃N₇ at 2.479 g/cm³", "nominal_atomic_percent": {"N": 7.0, "Si": 93.0}, "how_its_cells_were_made": "Learned potentials (NEPs) cooled 6 melts of about 101 atoms (starting temperature 2000 to 2200 K) at 3.5 to 60 K/ps, at the stated density. Of several coolings of each, the amorphous one of lowest energy was annealed by the learned potential PET-MAD. The amorphous ones were 6 from NEP89. VASP, in r²SCAN+rVV10 without spin, then relaxed each glass's atoms at 0 K. Springs hindered gas molecules from forming while it was hot. The density is an input. So fast a quench leaves far more dangling bonds than a real film has, and the composition may really crystallise or unmix.", "cell": "Number 5 of 6. One cell's values scatter about the glass's.", "atoms_in_the_cell": {"N": 8, "Si": 95}, "structure": {"method": "A learned potential's quench, last relaxed in r²SCAN+rVV10 by our DFT code.", "cubic_cell_side_angstrom": 12.303, "positions_angstrom": {"N": [[7.44, 4.59, 9.97], [1.84, 12.25, 10.68], [6.16, 4.03, 0.7], [0.27, 1.97, 12.17], [6.33, 2.23, 10.58], [0.49, 4.5, 1.41], [1.51, 9.33, 10.34], [9.96, 7.94, 8.65]], "Si": [[6.63, 9.42, 4.12], [9.63, 0.28, 10.32], [1.74, 5.18, 7.34], [11.44, 9.56, 0.35], [2.57, 10.31, 3.95], [9.45, 3.24, 12.1], [0.04, 11.47, 1.27], [4.32, 0.32, 8.11], [11.24, 2.03, 11.03], [2.77, 8.51, 9.44], [10.02, 8.36, 1.88], [10.19, 2.56, 1.88], [7.05, 6.12, 2.8], [2.46, 8.52, 7.14], [1.35, 0.59, 12.23], [11.78, 5.17, 6.74], [5.36, 7.69, 3.22], [11.37, 1.58, 5.65], [5.17, 5.71, 7.14], [5.02, 10.6, 7.04], [1.04, 11.57, 7.65], [6.38, 7.84, 9.99], [0.64, 1.55, 7.39], [6.1, 11.54, 5.21], [4.42, 2.06, 6.6], [10.6, 4.01, 8.59], [11.52, 11.7, 4.72], [1.01, 11.87, 3.31], [4.69, 7.64, 0.94], [9.55, 9.07, 9.88], [9.17, 1.78, 6.37], [8.11, 8.24, 11.52], [8.79, 6.74, 8.09], [2.77, 10.6, 6.28], [5.11, 5.24, 12.3], [10.26, 0.26, 1.67], [4.11, 4.88, 9.13], [11.04, 10.69, 10.6], [8.58, 12.15, 0.11], [6.93, 1.01, 1.34], [8.43, 5.24, 4.43], [3.47, 4.71, 3.02], [4.77, 9.45, 10.27], [11.88, 7.46, 3.04], [3.11, 0.9, 9.95], [0.16, 8.4, 6.8], [5.99, 11.13, 9.18], [2.32, 3.0, 6.59], [3.23, 6.56, 6.2], [5.16, 9.91, 0.2], [11.55, 7.19, 8.55], [0.15, 2.78, 1.42], [6.62, 2.2, 3.43], [1.93, 3.44, 4.33], [8.55, 6.72, 0.96], [1.81, 8.24, 2.97], [0.24, 2.89, 9.28], [7.69, 3.23, 5.31], [9.18, 2.1, 8.66], [6.62, 7.53, 7.71], [7.8, 8.66, 6.02], [9.5, 11.57, 3.57], [3.36, 6.81, 3.97], [8.33, 10.93, 9.07], [2.34, 7.48, 0.82], [11.91, 3.7, 4.82], [7.5, 10.13, 0.42], [4.9, 12.15, 1.05], [5.82, 4.15, 2.42], [2.08, 5.12, 1.14], [2.62, 3.19, 9.92], [4.81, 1.14, 4.46], [6.12, 3.57, 7.04], [9.26, 6.87, 5.81], [2.21, 6.2, 9.52], [1.75, 1.71, 2.82], [4.43, 11.53, 3.28], [11.48, 7.01, 5.28], [0.05, 6.22, 10.56], [5.41, 0.71, 10.58], [0.77, 8.27, 11.54], [7.1, 3.05, 9.22], [11.48, 10.5, 6.7], [6.01, 5.57, 10.27], [3.25, 3.7, 12.11], [10.1, 5.49, 12.01], [0.98, 10.93, 9.91], [11.45, 5.55, 1.69], [7.03, 2.78, 12.14], [10.25, 4.36, 3.33], [9.07, 5.27, 9.84], [8.36, 9.81, 2.62], [8.33, 12.14, 5.47], [3.22, 1.55, 1.0], [9.08, 10.47, 6.9]]}}, "density": {"method": "It's an input.", "g_per_cm3": 2.48}, "pressure": {"method": "The static pressure at that density, in r²SCAN+rVV10 by our DFT code.", "known_error": "It was within 1.5 GPa of VASP's in 19 films. It depends on the quench, and isn't a prediction of a deposited film's stress.", "gpa": 2.3}, "thermal_conductivity": {"method": "Calculated by the harmonic theory of Allen and Feldman, in r²SCAN+rVV10 without spin, by our plane-wave PAW DFT code. That relaxed the cell's atoms again at its volume, to 0.003 eV/Å, and found its force constants by perturbation theory, at 500 eV and the k-point (¼, ¼, ¼). They were interpolated to 4×4×4 wavevectors, with the long-ranged forces of the Born charges. A mode's diffusivity sums its couplings to the others by the heat flux, and we gave that sum's delta function a Gaussian's standard deviation of 1.1 meV, which is four spacings of the lower half of the modes. The modes have Bose–Einstein statistics, and the structure is frozen at every temperature. Anharmonicity, the long free paths of sound waves, any electrons' heat and a film's interfaces are left out.", "known_error": "It failed its check, and can read far too low. For 17 films of silicon nitride, silicon and carbon at room temperature, it gave a median 0.7 of the measured value, and 0.4 to 1.0 for eight in ten. It told them apart no better than one constant does. Hydrogenated silicon came out at a third of the measured value, and a bulk diamond-like carbon at under a tenth. Three carbon films read 0.8 to 1.5 at room temperature, and 0.4 to 0.9 at 100 K.", "cautions": ["Some of these results are doubtful; see the notes after them."], "at_300_k_w_per_m_k": 0.742, "along_x_y_and_z_at_300_k_w_per_m_k": [0.768, 0.737, 0.72], "by_temperature_w_per_m_k": {"100 K": 0.441, "150 K": 0.582, "200 K": 0.663, "250 K": 0.711, "300 K": 0.742, "400 K": 0.775, "500 K": 0.792, "600 K": 0.802}, "notes_on_the_results": {"cautions": ["In this cell, halving or doubling the Gaussian changes the value at 100 K by 14%."]}}, "dielectric_response": {"method": "Perturbation theory in r²SCAN+rVV10 by our DFT code, on a shifted 2×2×2 mesh, with the ions' part from the harmonic modes at Γ. One soft mode can dominate that part in a cell.", "known_error": "These weren't checked against measurements, and defect levels in a quenched cell's gap can inflate them. In 16 cells the electronic constant was a median 7% above that of a method in VASP, and the static one 11%.", "electronic_dielectric_constant": 21.1, "static_dielectric_constant": 23.8, "mean_born_charges_e": {"N": -3.72, "Si": 0.31}}, "run_times": ["r²SCAN+rVV10 relaxation, perturbation theory with a field and Allen–Feldman sums in our DFT code (103 atoms): 1,634 s on 16 vCPUs (AMD EPYC)."]}